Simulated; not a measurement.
{"formula": "Nb2Cr3Ir", "space_group": "P6_3/mmc", "property": "altermagnetism and spin splitting", "method": {"name": "r²SCAN", "program": "dft", "known_error": "Its classing of a given order agreed with a second analysis for all 137 antiferromagnets in our tests, so it is as sure as the calculated order and structure."}, "notes": ["The values leave out spin–orbit coupling.", "The remaining notes are on the crystal's structure and ground state.", "r²SCAN puts the magnetic metals Cr, Fe and Co too low in energy beside many of their compounds, so one that has been made can seem unstable, most of all where that element is among its competing phases.", "A non-collinear magnetic order, of which none was calculated, may be lower.", "r²SCAN can give a metal moments that are too large, or that the real one lacks, and can choose the wrong order."], "caution": "The crystal's structure or ground state is in some doubt; see the notes after the results.", "structure": {"cell": {"a": 4.94, "c": 8.312}, "sites": [["Nb", "4f", "1/3", "2/3", 0.0675], ["Cr", "6h", 0.8253, 0.6506, 0.25], ["Ir", "2a", 0, 0, 0]], "relaxed_in": "r²SCAN", "starting_structure": "a calculated one from the Alexandria database"}, "values": {"is_altermagnet": false, "largest_spin_moment_within_a_sphere_μB": 1.69}, "ground_state": {"method": "r²SCAN", "program": "dft", "energy_above_hull_meV_per_atom": 155, "magnetic_order": "antiferromagnetic"}, "notes_on_the_results": {"notes": ["In the calculated order, spins are opposed in 2/3 of the Cr–Cr pairs at 2.35 Å and in 2/3 at 2.59 Å. The real crystal's pattern can be another.", "It isn't an altermagnet, since an inversion takes one spin's atoms to the other's, which makes the two spins' bands the same at every k-point. None of the orders that were searched is one.", "The remaining notes are on the crystal's structure and ground state.", "In its magnetic order, a distortion strains the crystal by up to 2.2% and shifts atoms by up to 0.05 Å, which is averaged out in the structure that is given."]}}